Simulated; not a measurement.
{"formula": "RhAsS", "space_group": "Pca2_1", "property": "large polarons", "method": {"name": "r²SCAN, by Fröhlich's model and Feynman's solution of it, from the band masses, the Born charges and the vibrations at Γ", "program": "dft", "known_error": "In our tests on six simple semiconductors and halides, the electrons' coupling lay within 20% of the value that follows from measurements in five (listed by Devreese, arXiv:cond-mat/0004497) and was half of it in CuCl (whose measured phonon we took from memory), and holes, edges of d or f bands and compounds of Pb, Bi or Po weren't tested."}, "notes": ["Spin–orbit coupling is left out. Where an edge is made of the levels of As, other than s levels, it can change that carrier's mass severalfold, and the other values change with the mass.", "Masses are in electron masses, at the polar phonons' energy from each band edge, and α is the Fröhlich coupling. The model leaves out short-range forces, which can trap a carrier whatever its α.", "Here k is in the reciprocal vectors of the cell that is given.", "The remaining notes are on the crystal's structure and ground state.", "The gap in r²SCAN is typically 20 to 30% too narrow, by our tests."], "caution": "Some of these results are doubtful; see the notes after them.", "structure": {"cell": {"a": 5.808, "b": 5.818, "c": 5.8}, "sites": [["Rh", "4a", 0.0001, 0.2469, 0], ["As", "4a", 0.1145, 0.6339, 0.1146], ["S", "4a", 0.1133, 0.1366, 0.3875]], "relaxed_in": "r²SCAN", "starting_structure": "a calculated one from the Open Quantum Materials Database"}, "values": {"electron_frohlich_coupling": 0.155, "electron_polaron_binding_meV": 5.1, "electron_polaron_mass_m_e": 0.54, "hole_frohlich_coupling": null, "hole_polaron_binding_meV": null, "hole_polaron_mass_m_e": null, "mean_longitudinal_polar_phonon_meV": 33}, "ground_state": {"method": "r²SCAN", "program": "dft", "energy_above_hull_meV_per_atom": 0, "magnetic_order": "none"}, "notes_on_the_results": {"notes": ["ε∞ is 16.33 and ε₀ is 19.6, and 1/ε∞ − 1/ε₀, as a mean over directions, is 0.0102. The longitudinal polar modes that screen most lie between 26 and 39 meV.", "Electrons, at a point near k = (0.4, 0.5, 0.4): the conductivity mass is 0.52, and α uses ⟨√m⟩² = 0.55. Summed over the polar modes, α is 0.15, and with a mean phonon of 33 meV the length √(ħ/2mω) is 14.5 Å. The polaron is bound by 5.1 meV, and its mass is 0.54. By direction and band, the masses run from about 0.34 to 1.0 or more, so one mass stands for them only roughly. Another valley at a point near k = (0, 0.05, 0), 0.08 eV further from the gap, is left out.", "Holes, at a point near k = (0.4, 0.4, 0): the conductivity mass is 0.50, and α uses ⟨√m⟩² = 0.52. Summed over the polar modes, α is 0.15, and with a mean phonon of 33 meV the length √(ħ/2mω) is 15.0 Å. The polaron is bound by 5.0 meV, and its mass is 0.52. None of these numbers for the holes counts as a value, since in r²SCAN another valley at a point near k = (0.4, 0, 0.41), or a flat stretch of the band, lies within 0.05 eV of their edge, and the model leaves that out.", "With so narrow a calculated gap, ε∞ and a light band's mass can be far off, and the polarons' values with them."]}, "run_times": {"this_property": ["r²SCAN DFPT Γ-point phonons, permittivity and Born charges with their ground state (12 atoms, 96 k-points, further k-points of its own for the field's response): 69 s on 16 vCPUs (AMD EPYC).", "r²SCAN single point with band energies, 2 runs (12 atoms, 54 k-points, bands at 196 k-points): 20 to 22 s each on 16 vCPUs (AMD EPYC).", "r²SCAN single point with band energies, 5 runs (12 atoms, 54 k-points): from 11 s (bands at 4 k-points) to 13 s (bands at 20 k-points) on 4 vCPUs (AMD EPYC), summing to 60 s.", "Together these used 34 vCPU-minutes."]}}